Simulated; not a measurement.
{"formula": "BaAsSe3", "space_group": "P2_1/c", "property": "point defect", "of": {"defect": "Se vacancy", "site": ["Se", "4e", 0.3602, 0.5047, 0.2722]}, "method": {"name": "DD-RSH-CAM supercell at one k-point, with the atoms held where r²SCAN+rVV10 left them after a search in PBEsol, and corrected for its size", "program": "VASP 6.6.1, with our DFT code for the band gap and the permittivities, and pydefect 0.10.1 for the correction", "known_error": "Seven anion vacancies' levels were 0.2 eV from measured ones on average."}, "notes": ["The remaining notes are on the crystal's structure and ground state.", "The gap in r²SCAN+rVV10 is typically 20 to 30% too narrow, by our tests."], "caution": "Some of these results are doubtful; see the notes after them.", "values": {"host_band_gap_eV": 2.86, "stable_charges": null, "transition_levels": [{"charges": "+2/+1", "above_valence_band_eV": 0.1, "below_conduction_band_eV": 2.76}, {"charges": "+1/0", "above_valence_band_eV": 0.38, "below_conduction_band_eV": 2.48}, {"charges": "0/-2", "above_valence_band_eV": null, "below_conduction_band_eV": null}]}, "structure": {"cell": {"a": 7.187, "b": 8.158, "c": 12.392, "beta": 124.15}, "sites": [["Ba", "4e", 0.207, 0.1025, 0.2495], ["As", "4e", 0.1257, 0.614, 0.067], ["Se", "4e", 0.1269, 0.1938, 0.9536], ["Se", "4e", 0.2936, 0.7083, 0.965], ["Se", "4e", 0.3602, 0.5047, 0.2722]], "relaxed_in": "r²SCAN+rVV10", "starting_structure": "a calculated one from the Alexandria database"}, "ground_state": {"method": "r²SCAN+rVV10", "program": "our DFT code", "energy_above_hull_meV_per_atom": 11, "magnetic_order": "none"}, "notes_on_the_results": {"notes": ["Charges from +2 to −2 were calculated, in a supercell of 60 atoms whose images lie 10.9 Å apart. There, at one mean-value k-point, away from Γ, VASP relaxed twelve defect structures with PBEsol, and then, with r²SCAN+rVV10, the best at each charge that the defect held. A relaxation stops, often at its first step in the second functional, once it is predicted to gain under 4 meV more in the first or 8 meV in the second, and that gain is counted. One that runs out of steps may have up to 50 meV left. The size correction (after Kumagai and Oba) uses a static permittivity of 9.6 to 11.0 by axis. Of three sites it is on the one that is lowest at a charge of 0, by 0.09 and 0.13 eV in PBEsol. Its other charges were started only there, and on another site its levels may differ.", "VASP then ran DD-RSH-CAM on five of the defect's structures and on the perfect cell, with the atoms held. Those are the states that were stable in r²SCAN or might become so, and the hybrid hasn't tested any other charge. The valence-band top is the perfect cell's highest level, moved by r²SCAN's step from its k-point to the true top, and the gap of 2.9 eV is DD-RSH-CAM's by our DFT code. DD-RSH-CAM's share of exact exchange falls from 100% at short range to 16% at long range, which is the inverse of the crystal's electronic permittivity, and is half way between at 0.4 Å.", "The study in r²SCAN has these doubts. At a charge of −2, but for the move of the conduction-band bottom to HSE06's, electrons are bound hardly more deeply than in the perfect crystal, if at all, and may lie on the host. So that charge isn't counted. Whether a charge more negative than 0 is stable isn't known, since that turns on an energy that this method can't give. The hybrid ran only on its structures, so a level beside a charge of −2 isn't settled here either.", "As the Fermi level rises through the gap, the defect's charge seems to go from +2 to +1, then 0, then −2. (+2/+1) lies 0.10 eV above the valence-band top and 2.76 eV below the conduction-band bottom. (+1/0) lies 0.38 eV above the valence-band top and 2.48 eV below the conduction-band bottom. (0/−2) isn't settled, and came out 2.62 eV above the valence-band top and 0.24 eV below the conduction-band bottom. It takes more than one electron at once (negative U), and there the charge −1 lies 0.11 eV higher.", "Counting from the valence-band top, the study from r²SCAN+rVV10's energies, in HSE06's gap of 2.4 eV, has (+1/0) at 0.24 eV; (0/−2) at 2.09 eV. That puts (+1/0) 2.18 eV and (0/−2) 0.33 eV below HSE06's conduction-band bottom. Not all of that study's levels are settled.", "At a charge of 0, its nearest As (at first 2.30 Å away) moves about 0.35 Å inwards. At a charge of +1, with one unpaired electron and 66% of the atoms' spin on three Se and one As, its nearest As (at first 2.30 Å away) moves about 0.1 Å inwards. At a charge of −2, its nearest As (at first 2.30 Å away) moves about 0.35 Å inwards, and two Se have formed a bond of 2.70 Å. At a charge of +2, its nearest As (at first 2.30 Å away) moves about 0.3 Å outwards.", "At a charge of +1, DD-RSH-CAM leaves a force of 0.7 eV/Å, net of any in the perfect cell, on an atom, so that state might gain up to some tenths of an eV by relaxing.", "That near the valence-band top, and at so high a charge, (+2/+1) may not lie in the gap at all, given the error of the correction for the cell's size. That near the conduction-band bottom, and at so high a charge, (0/−2) may not lie in the gap at all, given the error of the correction for the cell's size."]}, "run_times": {"this_property": ["Our DFT code, r²SCAN DFPT permittivity and Born charges with their ground state (20 atoms, 24 k-points, further k-points of its own for the field's response): 40 s on 16 vCPUs (AMD EPYC).", "Our DFT code, RPA@r²SCAN dielectric matrix at one q-point with its ground state (20 atoms, 2 k-points, 2,508 empty bands, 100 eV screening cutoff): 4.3 min on 16 vCPUs (Intel Xeon).", "Our DFT code, DD-RSH-CAM single point (20 atoms, 24 k-points): 4.5 min on 32 vCPUs (Intel Xeon).", "Our DFT code, DD-RSH-CAM's screened stand-in single point with band energies (20 atoms, 24 k-points, bands at 5 k-points): 4.1 min on 32 vCPUs (AMD EPYC).", "Our DFT code, r²SCAN single point (20 atoms, 24 k-points): 21 s on 4 vCPUs (AMD EPYC).", "Our DFT code, r²SCAN single point (20 atoms, 72 k-points): 15 s on 16 vCPUs (AMD EPYC).", "Our DFT code, r²SCAN single point with band energies, 4 runs (20 atoms): from 12 s (36 k-points, bands at 4 k-points) to 21 s (24 k-points, bands at 36 k-points) on 16 vCPUs (AMD EPYC), summing to 71 s.", "Our DFT code, HSE06 single point with band energies (20 atoms, 24 k-points, bands at 5 k-points): 5.6 min on 32 vCPUs (AMD EPYC).", "Our DFT code, r²SCAN DFPT Γ-point phonons, permittivity and Born charges with their ground state (20 atoms, 24 k-points, further k-points of its own for the field's response): 2.4 min on 16 vCPUs (AMD EPYC).", "pydefect, finite-size charge corrections, 16 runs: 2 to 3 s each on 4 vCPUs, summing to 37 s.", "Its runs, timed or not, include those on the perfect crystal, and the semilocal search for the defect's structures."]}}